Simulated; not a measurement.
{"material": "amorphous Sc₀.₆Zr₀.₄O₁.₇ on Si", "family": "amorphous insulators on silicon, germanium and other cubic channels", "design": {"channel": "Si", "host": "Sc", "guest": "Zr", "share": 0.4, "nitrogen": 0}, "what": "one cell of amorphous Sc₀.₆Zr₀.₄O₁.₇", "formula": "Sc24Zr16O68", "method": "Quenched from the melt with the learned potential PET-MAD, which also gave the vibrations, and relaxed with its cell in r²SCAN (our DFT code). The gap with vibrations is from one snapshot, so its difference from the gap at rest is noisy. A gap is at Γ. It passes over one filled level for every 20 anions, and up to as many empty ones that are spread over fewer than ten atoms. The optical permittivity is from r²SCAN in VASP.", "check_against_measurements": {"summary": "This method failed its check, against internal photoemission from one group on 12 channels and photoemission from seven groups on silicon. Between channels, a change in the insulator's conduction edge over the channel's valence edge was 0.68 eV off (root mean square), where 0.5 was allowed and predicting no change gives 0.70. A change of insulator was 0.69 eV off for electrons, against 0.64, and 0.87 for holes, against 0.92. Without silica, both were about twice as far off as predicting no change. Against internal photoemission, the conduction edges of insulators other than silica lay 0.5 eV too low on silicon, on average, and 0.5 eV too high on germanium. Barriers for holes were 0.7 eV too high on average, and Al₂O₃'s and HfO₂'s on silicon 0.9 to 2.3 eV too high. Nine of the alloy channels weren't compared, SiGe among them. The channel's gap, which the barrier for electrons subtracts, is unchecked, as are the density, the permittivity and the bonds.", "properties": {}}, "caveats": ["By our own rule, a cell is partly crystallised if its cations' strongest Bragg peak is over half a perfect crystal's. Glassy ones have 0.15 to 0.4 of it, and some lie between.", "The hybrid's gaps of these glasses can miss those of real films by about 2 eV either way. Silica's is 9.9 eV against a measured 8.9 (Afanas'ev and Stesmans, 2000)."], "quench_ps": 14.4, "partly_crystallised": false, "density_g_cm3": 4.382, "optical_permittivity_zz": 4.361, "gap_ev": {"r2scan": 4.428, "hse06": 5.6, "dielectric_dependent_pbe0": 6.162, "dielectric_dependent_pbe0_with_vibrations": 5.721}, "cations": {"Sc": {"anions_around": 5.958, "median_bond_angstrom": 2.103}, "Zr": {"anions_around": 6.438, "median_bond_angstrom": 2.137}}, "largest_force_left_ev_angstrom": 0.044, "structure_from_learned_potential": {"lattice_angstrom": [[11.119, 0.0, 0.0], [0.0, 11.119, 0.0], [0.0, 0.0, 11.119]], "sites_fractional": [["Zr", 0.7224, 0.3064, 0.2332], ["Sc", 0.0493, 0.5717, 0.4401], ["Zr", 0.9197, 0.8272, 0.4338], ["O", 0.8501, 0.6293, 0.0567], ["Sc", 0.4275, 0.7275, 0.718], ["O", 0.3911, 0.4391, 0.6161], ["Sc", 0.7857, 0.1214, 0.9831], ["Zr", 0.5729, 0.9226, 0.9692], ["O", 0.9833, 0.9205, 0.585], ["O", 0.2338, 0.9421, 0.977], ["O", 0.1996, 0.1388, 0.4571], ["Zr", 0.7829, 0.4584, 0.4776], ["O", 0.8695, 0.3901, 0.154], ["O", 0.4093, 0.3026, 0.0605], ["O", 0.3557, 0.1781, 0.869], ["O", 0.6358, 0.0784, 0.8907], ["Zr", 0.2328, 0.5239, 0.6725], ["O", 0.4108, 0.5889, 0.0483], ["Sc", 0.3219, 0.009, 0.8211], ["Zr", 0.104, 0.7358, 0.2032], ["Sc", 0.3383, 0.9435, 0.1349], ["Sc", 0.6259, 0.1984, 0.4997], ["O", 0.9188, 0.7919, 0.2317], ["O", 0.8118, 0.3645, 0.7136], ["Zr", 0.4852, 0.6894, 0.2361], ["O", 0.778, 0.823, 0.563], ["O", 0.9945, 0.4464, 0.8459], ["Sc", 0.2832, 0.7611, 0.4373], ["Sc", 0.147, 0.0796, 0.2874], ["O", 0.3281, 0.3226, 0.309], ["O", 0.8911, 0.2695, 0.9619], ["O", 0.9942, 0.8626, 0.9389], ["O", 0.0931, 0.7521, 0.4094], ["O", 0.1184, 0.1962, 0.866], ["O", 0.3447, 0.066, 0.2815], ["Zr", 0.4364, 0.3968, 0.4414], ["O", 0.6862, 0.4537, 0.9176], ["Sc", 0.9669, 0.2664, 0.7872], ["O", 0.1528, 0.1594, 0.1035], ["Sc", 0.8643, 0.4542, 0.98], ["Zr", 0.6422, 0.4315, 0.7284], ["O", 0.7468, 0.9312, 0.0548], ["O", 0.6533, 0.7386, 0.3186], ["O", 0.7193, 0.478, 0.3142], ["O", 0.076, 0.5623, 0.2594], ["Zr", 0.0716, 0.0443, 0.95], ["Sc", 0.7034, 0.7279, 0.7039], ["O", 0.7592, 0.8794, 0.7981], ["O", 0.1498, 0.6905, 0.0311], ["O", 0.181, 0.3355, 0.6515], ["O", 0.2838, 0.4193, 0.8407], ["Sc", 0.1319, 0.0297, 0.6039], ["O", 0.4397, 0.5371, 0.3327], ["O", 0.6249, 0.6027, 0.1432], ["O", 0.5306, 0.2987, 0.7758], ["O", 0.5589, 0.2713, 0.3285], ["O", 0.4461, 0.8199, 0.3732], ["O", 0.3107, 0.092, 0.6599], ["O", 0.9459, 0.0638, 0.0767], ["O", 0.6424, 0.7477, 0.9359], ["O", 0.0725, 0.5993, 0.632], ["Sc", 0.9233, 0.5305, 0.7067], ["O", 0.6532, 0.2342, 0.0798], ["O", 0.9934, 0.9945, 0.3488], ["Sc", 0.4329, 0.2143, 0.2088], ["Sc", 0.1061, 0.2999, 0.4887], ["Sc", 0.8916, 0.13, 0.4286], ["O", 0.4374, 0.2245, 0.5346], ["O", 0.4453, 0.8783, 0.8315], ["O", 0.3214, 0.6675, 0.584], ["O", 0.8541, 0.662, 0.8101], ["O", 0.7567, 0.0954, 0.5773], ["O", 0.1936, 0.427, 0.0863], ["Sc", 0.979, 0.2425, 0.1494], ["Zr", 0.8452, 0.9871, 0.6843], ["Sc", 0.7855, 0.6331, 0.2369], ["Zr", 0.3688, 0.0569, 0.4706], ["O", 0.5502, 0.0318, 0.4571], ["O", 0.6137, 0.3873, 0.5421], ["O", 0.4729, 0.8274, 0.1078], ["O", 0.176, 0.907, 0.2134], ["O", 0.4624, 0.0552, 0.0533], ["O", 0.778, 0.2749, 0.4198], ["O", 0.7763, 0.9468, 0.3718], ["O", 0.2035, 0.4673, 0.4472], ["O", 0.8728, 0.6356, 0.4146], ["Sc", 0.8539, 0.9664, 0.2072], ["Sc", 0.2423, 0.2844, 0.985], ["Sc", 0.1543, 0.7954, 0.8837], ["Zr", 0.5739, 0.5867, 0.9745], ["O", 0.9983, 0.1671, 0.5885], ["O", 0.2815, 0.6824, 0.2583], ["O", 0.5546, 0.792, 0.6102], ["O", 0.0325, 0.2324, 0.3241], ["O", 0.9587, 0.4255, 0.5131], ["O", 0.2629, 0.6616, 0.8115], ["Sc", 0.5222, 0.2136, 0.9471], ["Sc", 0.2572, 0.551, 0.9702], ["O", 0.5499, 0.5985, 0.7743], ["O", 0.7474, 0.5674, 0.6238], ["Sc", 0.247, 0.4879, 0.2573], ["Zr", 0.8355, 0.7757, 0.9506], ["Zr", 0.3512, 0.2733, 0.7062], ["Zr", 0.6203, 0.8609, 0.4503], ["O", 0.8248, 0.1542, 0.2332], ["O", 0.2599, 0.9195, 0.5156], ["O", 0.1516, 0.9512, 0.7731], ["O", 0.9094, 0.0824, 0.8284]]}, "structure_after_r2scan": {"lattice_angstrom": [[11.23, 0.041, 0.027], [0.041, 11.171, -0.113], [0.027, -0.113, 10.956]], "sites_fractional": [["Zr", 0.7176, 0.3093, 0.2306], ["Sc", 0.0455, 0.5778, 0.442], ["Zr", 0.9165, 0.8316, 0.4347], ["O", 0.8532, 0.6289, 0.06], ["Sc", 0.4292, 0.7213, 0.7162], ["O", 0.3977, 0.4435, 0.616], ["Sc", 0.7834, 0.1237, 0.997], ["Zr", 0.5793, 0.9189, 0.962], ["O", 0.9722, 0.9419, 0.5824], ["O", 0.2338, 0.9407, 0.9744], ["O", 0.1967, 0.1384, 0.4539], ["Zr", 0.7872, 0.4499, 0.4816], ["O", 0.8691, 0.3932, 0.1618], ["O", 0.4042, 0.2985, 0.0612], ["O", 0.354, 0.1782, 0.8669], ["O", 0.6421, 0.0789, 0.8914], ["Zr", 0.2342, 0.5248, 0.6642], ["O", 0.4138, 0.5891, 0.0495], ["Sc", 0.3249, 0.0074, 0.8205], ["Zr", 0.102, 0.7368, 0.2025], ["Sc", 0.3417, 0.9395, 0.1312], ["Sc", 0.6254, 0.1932, 0.4976], ["O", 0.9192, 0.7941, 0.2318], ["O", 0.8136, 0.3616, 0.7049], ["Zr", 0.4846, 0.6874, 0.2343], ["O", 0.7775, 0.825, 0.5696], ["O", 0.9903, 0.442, 0.8475], ["Sc", 0.2803, 0.764, 0.4351], ["Sc", 0.1435, 0.0768, 0.2828], ["O", 0.3257, 0.3262, 0.3168], ["O", 0.892, 0.2666, 0.9663], ["O", 0.994, 0.8606, 0.9321], ["O", 0.0892, 0.757, 0.4125], ["O", 0.1164, 0.1942, 0.8602], ["O", 0.3434, 0.0661, 0.2778], ["Zr", 0.4464, 0.3985, 0.4418], ["O", 0.6956, 0.456, 0.9147], ["Sc", 0.9633, 0.262, 0.7855], ["O", 0.1513, 0.1638, 0.1024], ["Sc", 0.8664, 0.4524, 0.9859], ["Zr", 0.6451, 0.4278, 0.7297], ["O", 0.7487, 0.932, 0.0564], ["O", 0.6528, 0.7383, 0.316], ["O", 0.7149, 0.4771, 0.3229], ["O", 0.0786, 0.5659, 0.2601], ["Zr", 0.0717, 0.0431, 0.9455], ["Sc", 0.7023, 0.7228, 0.7056], ["O", 0.7427, 0.8773, 0.8079], ["O", 0.1496, 0.6922, 0.0274], ["O", 0.1908, 0.3374, 0.644], ["O", 0.2827, 0.4186, 0.8394], ["Sc", 0.1313, 0.0353, 0.6068], ["O", 0.4389, 0.5371, 0.3322], ["O", 0.6262, 0.5918, 0.1464], ["O", 0.5307, 0.3002, 0.7787], ["O", 0.5576, 0.2691, 0.326], ["O", 0.4449, 0.8196, 0.3739], ["O", 0.3104, 0.0935, 0.6582], ["O", 0.9538, 0.0575, 0.0799], ["O", 0.6472, 0.7411, 0.9446], ["O", 0.0721, 0.6011, 0.6381], ["Sc", 0.9248, 0.5298, 0.7091], ["O", 0.6475, 0.2471, 0.0731], ["O", 0.9888, 0.9988, 0.348], ["Sc", 0.4252, 0.2159, 0.211], ["Sc", 0.1122, 0.3052, 0.4826], ["Sc", 0.8999, 0.1317, 0.4484], ["O", 0.4377, 0.225, 0.5325], ["O", 0.4499, 0.8767, 0.8257], ["O", 0.3206, 0.6699, 0.5801], ["O", 0.8572, 0.6683, 0.8074], ["O", 0.7561, 0.1016, 0.5869], ["O", 0.1987, 0.4322, 0.0872], ["Sc", 0.9757, 0.2415, 0.1497], ["Zr", 0.8298, 0.9835, 0.693], ["Sc", 0.7841, 0.6287, 0.2415], ["Zr", 0.3659, 0.0568, 0.4702], ["O", 0.5473, 0.0286, 0.4622], ["O", 0.6172, 0.3802, 0.5424], ["O", 0.477, 0.825, 0.1065], ["O", 0.1789, 0.9047, 0.2138], ["O", 0.4617, 0.0488, 0.0427], ["O", 0.779, 0.2656, 0.4148], ["O", 0.7733, 0.9467, 0.3747], ["O", 0.2003, 0.4782, 0.4521], ["O", 0.8719, 0.6379, 0.4165], ["Sc", 0.8528, 0.9686, 0.2095], ["Sc", 0.2393, 0.2859, 0.9831], ["Sc", 0.154, 0.7938, 0.8777], ["Zr", 0.5764, 0.5833, 0.9754], ["O", 0.0049, 0.1825, 0.5931], ["O", 0.281, 0.6829, 0.2568], ["O", 0.5569, 0.7812, 0.6068], ["O", 0.0259, 0.2296, 0.3262], ["O", 0.9628, 0.4267, 0.5108], ["O", 0.2684, 0.6607, 0.8096], ["Sc", 0.52, 0.2088, 0.9448], ["Sc", 0.2611, 0.5531, 0.9694], ["O", 0.5536, 0.5962, 0.7749], ["O", 0.7489, 0.5632, 0.6256], ["Sc", 0.2499, 0.4923, 0.2608], ["Zr", 0.8372, 0.7749, 0.9558], ["Zr", 0.3531, 0.276, 0.7058], ["Zr", 0.6182, 0.8587, 0.4509], ["O", 0.8128, 0.1553, 0.2054], ["O", 0.2556, 0.9232, 0.5132], ["O", 0.1558, 0.9482, 0.7688], ["O", 0.9101, 0.0786, 0.8284]]}, "run_times": ["r²SCAN and HSE06 on the channel's crystal in our DFT code (8 atoms): 26 s on 16 vCPUs (Intel Xeon).", "melt, quench and vibrations of the glass with PET-MAD, 6 runs (108 atoms): 1,836 to 2,384 s each on 4 vCPUs (AMD EPYC).", "r²SCAN relaxation of the glass in our DFT code, 6 runs (108 atoms): 117 to 609 s each on 16 vCPUs (AMD EPYC, Intel Xeon).", "levels of the glass in our DFT code, once with HSE06 and twice with dielectric-dependent PBE0, 6 runs (108 atoms): 247 to 283 s each on 16 vCPUs (AMD EPYC).", "melt and quench of the insulator on the channel with PET-MAD, 10 runs (220 atoms): 997 to 1,579 s each on 16 vCPUs (AMD EPYC).", "r²SCAN relaxation of the stack in our DFT code, 10 runs (220 atoms): 108 to 362 s each on 16 vCPUs (AMD EPYC, Intel Xeon)."]}